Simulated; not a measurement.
{"formula": "Sc3FeAl3Si2", "space_group": "P-62m", "property": "phonon-limited electrical resistivity", "method": {"name": "An attempt at harmonic phonons and their coupling to the electrons by linear response in r²SCAN, without spin–orbit coupling, and then at the Boltzmann equation, whose result our own script scales to the converged plasma energy", "program": "dft", "known_error": "In our tests it gave 0.35 to 1.6 times the measured resistivities of 37 compounds, and typically 0.85 times."}, "notes": ["The remaining notes are on the crystal's structure and ground state.", "r²SCAN can give a metal moments that are too large, or that the real one lacks, and can choose the wrong order."], "caution": "Some of these results are doubtful; see the notes after them.", "values": {"resistivity_300K_microohm_cm": null}, "structure": {"cell": {"a": 6.581, "c": 3.992}, "sites": [["Sc", "3f", 0.4143, 0, 0], ["Fe", "1a", 0, 0, 0], ["Al", "3g", 0.7647, 0, 0.5], ["Si", "2d", "1/3", "2/3", 0.5]], "relaxed_in": "r²SCAN", "starting_structure": "a calculated one from the Open Quantum Materials Database"}, "ground_state": {"method": "r²SCAN", "program": "dft", "energy_above_hull_meV_per_atom": 0, "magnetic_order": "antiferromagnetic"}, "notes_on_the_results": {"notes": ["No value is given. The ground state has moments, which a run in PBEsol didn't keep, and this calculation is of the crystal without them.", "The run's numbers follow all the same. They may be far off.", "The DFT code relaxed the crystal again in r²SCAN, where its volume is 0.7% smaller. Linear response gave its harmonic phonons and their coupling to the electrons, on a mesh that stands for a supercell 12 Å wide. The electrons' smearing of 0.4 eV, with which the phonons were calculated, can hide a weak charge-density wave. For the sums over the Fermi surface, the phonons and their coupling were interpolated onto a much denser mesh.", "By the Boltzmann equation, phonons give a perfect crystal 69.0 μΩ cm at 300 K, as the inverse of its mean conductivity. It is 93.6 in the plane of a and b, and 45.2 along c.", "Carriers, in r²SCAN: a plasma energy of 1.66 eV, 0.25 states per eV per atom at the Fermi level, and a root mean square speed of 0.26 × 10⁶ m/s. The plasma energy is a root mean square over directions. It is 1.39 in the plane of a and b, and 2.09 along c.", "Scattering: λ = 0.17, and λ_tr = 0.17 with each collision counted by how much it turns the current. Half of λ_tr comes from phonons under 25.2 meV. The lifetime, by Drude's formula, is 25.9 fs.", "In μΩ cm, the resistivity is 1207 λ_tr over the square of the plasma energy in eV, times 0.90 for how fully 300 K excites the phonons, and times 1.01 for the rest: the current favours the states that scatter least, and the bands change within kT of the Fermi level. With only the temperature and the phonons' excitation changed, as in Ziman's formula, it rises by 0.399% per K at 300 K, and falls to 6.79 μΩ cm at 77 K, where that formula errs high. Half of the resistivity at 77 K comes from phonons under 20.2 meV.", "The mean free path, weighted by the current, is 7.77 nm. A square wire 8 nm wide along c, the best of three directions at right angles, would have 68.7 μΩ cm, if its walls scatter every electron diffusely. Wires in other directions may differ: in our two tests on cubic metals, they gave up to 7% more in NiAl, and about twice as much in ReO₃.", "By Drude's formula, the resistivity is scaled from the plasma energy on the Fermi surface's mesh to the converged one. The mean free path isn't scaled, and its change with the mesh isn't given. With an eighth of the points on the mesh for the Fermi surface, the resistivity comes out 2% lower, and changes by up to 2% along single directions, and the wire's differs by under 1%. The full mesh's density of states is within 3% of the converged one. The phonons' own mesh wasn't refined. At q = (0, 0, 0.5) and q = (0.5, 0, 0.5) in the reciprocal axes of the cell that is given, where a distortion would double the primitive cell, the phonons are merely interpolated, so an instability there could be missed."]}, "run_times": {"this_property": ["r²SCAN single point, 2 runs (9 atoms): 8 s (96 k-points) and 19 s (832 k-points) on 4 vCPUs (Intel Xeon).", "r²SCAN relaxation (9 atoms, 360 k-points, 6 steps): 27 s on 4 vCPUs (Intel Xeon).", "r²SCAN DFPT electron–phonon coupling with its ground state, Boltzmann resistivity and Eliashberg equations (9 atoms, 324 k-points, 12-point q-mesh, 6,144-point fine k- and q-mesh): 8.0 min on 60 vCPUs (Intel Xeon).", "Together these used 8.1 vCPU-hours."]}}